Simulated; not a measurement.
{"formula": "RbCaH3", "space_group": "Pm-3m", "property": "effective masses", "method": {"name": "r²SCAN without spin–orbit coupling or phonons, as the bare bands' conductivity masses, averaged over each edge's carriers at 300 K", "program": "The DFT code and BoltzTraP2 26.3.1", "known_error": "In our tests against HSE06 with spin–orbit coupling, r²SCAN's mean masses were 8% off for the electrons of 12 semiconductors and 13% off for the holes of nine, which were mostly too light."}, "notes": ["The distance to the next band is the least at one k-point, among the states within 0.1 eV of the edge.", "Spin–orbit coupling splits a degenerate valence top, and in our tests on nine cubic crystals made the holes' density-of-states mass 1.8 times lighter.", "The remaining notes are on the crystal's structure and ground state.", "The gap in r²SCAN is typically 20 to 30% too narrow, by our tests."], "values": {"electron_mass_mₑ": 0.53, "electron_density_of_states_mass_mₑ": 1.1, "effective_density_of_conduction_states_at_300_K_per_cm3": 2.9e+19, "conduction_bottom_at": "M", "distance_to_the_next_conduction_band_eV": 1.81, "hole_mass_mₑ": 2.6, "hole_density_of_states_mass_mₑ": 8.8, "effective_density_of_valence_states_at_300_K_per_cm3": 6.6e+20, "valence_top_at": "M", "distance_to_the_next_valence_band_eV": 0.0}, "structure": {"cell": {"a": 4.515}, "sites": [["Rb", "1a", 0, 0, 0], ["Ca", "1b", 0.5, 0.5, 0.5], ["H", "3c", 0, 0.5, 0.5]], "relaxed_in": "r²SCAN", "starting_structure": "a measured one from the Crystallography Open Database"}, "ground_state": {"method": "r²SCAN", "program": "dft", "energy_above_hull_meV_per_atom": 9, "magnetic_order": "none"}, "notes_on_the_results": {"notes": ["Two bands meet at the valence top."]}, "run_times": {"this_property": ["r²SCAN single point with band energies, 5 runs (5 atoms, 5×5×5 k-mesh): from 4 s (bands at 35 k-points) to 12 s (bands at 142 k-points) on 4 vCPUs (AMD EPYC), summing to 39 s.", "BoltzTraP2, band interpolation and Boltzmann transport (5 atoms, 4 bands, 239 irreducible k-points): 6 s on 4 vCPUs (AMD EPYC).", "Together these used 3.0 vCPU-minutes."]}}